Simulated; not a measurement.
{"formula": "Gd", "space_group": "P6_3/mmc", "property": "relaxed structure and ground state", "method": {"name": "r²SCAN+rVV10", "program": "dft", "in_general": "The crystal is relaxed with density functional theory in a plane-wave PAW code, using r²SCAN+rVV10, with spin. That is r²SCAN, a meta-GGA functional, with the nonlocal rVV10 term for dispersion forces. DFT starts from a learned potential's guess (PET-MAD or PET-OMat) where that lies near the starting structure, and from the starting structure too where the guess goes far. A few collinear magnetic orders are tried wherever a moment survives, and the relaxation keeps the starting symmetry unless such an order lowers it. All this is at 0 K, for perfectly ordered crystals, without zero-point energy, spin–orbit coupling or a Hubbard U."}, "values": {"volume_Å3_per_atom": 33.2, "density_g_per_cm3": 7.87, "formation_energy_eV_per_atom": 0.0, "cohesive_energy_eV_per_atom": 4.29, "band_gap_eV": 0.0, "magnetic_order": "ferromagnetic", "net_spin_moment_μB_per_formula_unit": 7.93, "largest_atomic_spin_moment_μB": 7.58}, "structure": {"cell": {"a": 3.616, "c": 5.864}, "sites": [["Gd", "2c", "1/3", "2/3", 0.25]], "relaxed_in": "r²SCAN+rVV10", "starting_structure": "a measured one from the Crystallography Open Database", "before_relaxation": {"space_group": "P6_3/mmc", "cell": {"a": 3.636, "c": 5.783}, "sites": [["Gd", "2c", "1/3", "2/3", 0.25]]}}, "measured": ["Measured at an unlisted temperature: a = 3.636 Å and c = 5.783 Å (Spedding et al., Acta Crystallographica, 1956; COD 9010991). The relaxed volume is 0.3% larger."], "notes_on_the_results": {"notes": ["Relaxed Gd: space group P6_3/mmc, 2 atoms in the primitive cell, 33.20 Å³ per atom, 7.87 g/cm³", "Neighbours: Gd has 12 Gd (6 at 3.60 and 6 at 3.62 Å) [anticuboctahedron].", "Formation energy: 0.000 eV per atom, from ferromagnetic hcp Gd (space group P6_3/mmc).", "Magnetism: ferromagnetic, with a net moment of 7.93 μB per formula unit (μ₀M = 2.783 T). The moments within atomic spheres, whose radii are about 0.4 of each atom's shortest bond and so grow with it, are Gd 7.58 μB.", "This is the lowest state found from seven collinear starts. On the structure relaxed from parallel spins, rougher runs with fewer k-points give the states these energies in meV per Gd, by the share of Gd–Gd pairs that are opposed: parallel, 0; 1/4 at 3.61 Å, half at 5.10 Å and 1/3 at 6.25 Å, +10.1; half at 3.61 Å, 2/3 at 5.10 Å and 5/9 at 6.25 Å, +60; half at 3.61 Å, all at 5.10 Å and 2/3 at 6.25 Å, +63. With each relaxed and with the full k-points, the best other state lies 7.2 meV per Gd higher. The list leaves out further states, from +74 up.", "Band gap (r²SCAN+rVV10): none, so it is a metal. The density of states at the Fermi level, averaged over about 0.1 eV, is 0.55 per eV per atom. Its spin polarisation is 20%, in favour of the majority spin."]}, "run_times": {"this_calculation": ["r²SCAN+rVV10 single point, 7 runs (spin-polarised): from 12 s (2 atoms, 196 k-points) to 57 s (4 atoms, 504 k-points, light settings) on 4 vCPUs, summing to 3.4 min.", "r²SCAN+rVV10 single point, 2 runs (spin-polarised, light settings): 24 s (8 atoms, 252 k-points) and 29 s (4 atoms, 576 k-points) on 16 vCPUs (Intel Xeon).", "r²SCAN+rVV10 relaxation, 4 runs (spin-polarised): from 24 s (2 atoms, 1,764 k-points, 4 steps) to 52 s (2 atoms, 3,888 k-points, 4 steps) on 16 vCPUs, summing to 2.4 min.", "r²SCAN+rVV10 single point with band energies (2 atoms, 3,888 k-points, bands at 236 k-points, spin-polarised): 44 s on 4 vCPUs (AMD EPYC).", "Together these used 68 vCPU-minutes."]}}